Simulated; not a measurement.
{"formula": "Ba6PdS5", "space_group": "C2/m", "property": "refractive index and optical absorption", "method": {"name": "r²SCAN+rVV10 by independent particles, moved to HSE06's gap, without excitons, local fields, phonons or spin–orbit coupling", "program": "dft", "known_error": "In our tests on 54 crystals with direct gaps over 1.2 eV, it missed the refractive index measured below the gap by 3% on average, while Abbe numbers were about a quarter too high, and absorption near the edge was often only half the measured."}, "notes": ["The onsets share the error of HSE06's gap. In our tests on nine compounds of Pd, Pt or Ir without moments, none an oxide, fluoride or chloride, HSE06 missed the measured gap by 0.3 eV on average, either way.", "Coordinates of k are in the reciprocal axes of the conventional cell.", "The remaining notes are on the crystal's structure and ground state.", "The gap in r²SCAN+rVV10 is typically 20 to 30% too narrow, by our tests."], "values": {"refractive_index_at_long_wavelengths": 2.35, "electronic_permittivity": 5.54, "refractive_index_at_589_nm": 2.77, "refractive_index_at_589_nm_by_polarisation": {"perpendicular to the bc plane": 2.75, "along b": 2.77, "along c": 2.79}, "birefringence_at_long_wavelengths": 0.004, "birefringence_at_589_nm": 0.04, "abbe_number": null, "onset_of_direct_absorption_at_1_per_μm_eV": 2.23, "onset_above_band_gap_eV": 0.12, "onset_of_direct_absorption_at_10_per_μm_eV": 2.32, "direct_absorption_at_589_nm_per_μm": 0, "efficiency_of_an_ideal_solar_cell_0.5_μm_thick_by_direct_absorption_percent": 16.8}, "structure": {"cell": {"a": 7.839, "b": 13.577, "c": 7.838, "beta": 109.48}, "sites": [["Ba", "4i", 0.2517, 0, 0.7485], ["Ba", "8j", 0.2488, 0.3323, 0.7495], ["Pd", "2a", 0, 0, 0], ["S", "2d", 0, 0.5, 0.5], ["S", "4g", 0, 0.3335, 0], ["S", "4h", 0, 0.167, 0.5]], "relaxed_in": "r²SCAN+rVV10", "starting_structure": "a calculated one from the Alexandria database"}, "ground_state": {"method": "r²SCAN+rVV10", "program": "dft", "energy_above_hull_meV_per_atom": 41, "magnetic_order": "none"}, "notes_on_the_results": {"notes": ["Every transition is moved up by 0.28 eV, which makes the least direct gap 2.22 eV, as in HSE06. The band gap in HSE06 is 2.11 eV, and without phonons nothing is absorbed between the two.", "The transition across r²SCAN+rVV10's least direct gap, at a point near k = (0.11, 1, −0.11), is forbidden or nearly so: its Kane energy 2|p|²/m is under 0.01 eV. The first transition at that point whose mean Kane energy is 1 eV or more lies 1.19 eV higher.", "The polarisations' onsets lie close together: their spread, from where one reaches 1 per μm to where all do, is 0.02 eV.", "Up to 9 eV, the mean ε₂, smoothed, has peaks of 4.7 at 2.7 eV, 5.6 at 3.8 eV and 6.3 at 7.2 eV.", "The mean index rises by 0.3538 from 656 to 486 nm, for an Abbe number of 5.0, which doesn't count, since the crystal absorbs at or near those wavelengths.", "Sunlight (AM1.5G) offers 12.3 mA/cm² above the band gap of 2.11 eV, of which a film 500 nm thick on a mirror, with no reflection at its front, absorbs 10.1 by direct transitions. With only the radiative loss of a perfect absorber with that gap, a film's efficiency would be 16.8%."]}, "run_times": {"this_property": ["HSE06 single point with band energies (12 atoms, 3×3×3 k-mesh, bands at 8 k-points): 35 s on 16 vCPUs (AMD EPYC).", "r²SCAN+rVV10 single point with independent-particle optics, 2 runs (12 atoms, 36 k-points): 34 s (1 k-point for the optics, 59 empty bands) and 12 min (103 empty bands) on 4 vCPUs (AMD EPYC).", "Together these used 60 vCPU-minutes."]}}